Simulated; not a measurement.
{"material": "amorphous Sn₇₇In₂₃ oxide", "family": "amorphous oxide semiconductors", "design": {"base": "Sn", "second": "In", "second_percent": 23, "third": null, "third_percent": 0, "fourth": null, "fourth_percent": 0}, "nominal_atomic_percent": {"In": 7.97, "O": 65.34, "Sn": 26.69}, "method": "One cell of this glass, which learned potentials quenched from the melt and DFT then relaxed. One cell's values scatter about the glass's. Springs kept the hot anions from pairing. So fast a quench leaves more disorder than a real glass has, and the composition may really crystallise or unmix. VASP then calculated the cells in r²SCAN+rVV10 at one k-point, without spin. A cell counts as relaxed if no force is over 0.15 eV/Å. A learned potential proposes how the ions follow a strain or a field, and directions in which it slides are pinned. That can leave one cell's modulus a fifth too high. The moduli are Voigt's averages, an upper bound. Neighbours are counted within 1.32 times the cation's usual distance to its three nearest anions, and their means are over the cations. The mean bond length averages each kind of bond's median. The formation energy is from the elements' crystals and molecules, whose runs had their own cutoff and k-meshes, with no correction. The electrons' responses are plain r²SCAN's. ε∞ is from our DFT code, by perturbation theory on a 3×3×3 mesh, with the cells as VASP had relaxed them. The ions' part of κ is VASP's, with Born charges from a finite field at one k-point. The spectrum is VASP's, of independent electrons on a 3×3×3 mesh, with the empty bands raised by HSE06's shift. Tauc's line is fitted where α is 30,000 to 200,000 per cm, and no gap is given where it ends well below the cells' lowest transitions. The index is at 633 nm, from our DFT code's ε∞, with that spectrum's dispersion.", "check_against_measurements": {"summary": "Against measurements on dense films and bulk glasses of oxides and oxynitrides, this method's mean error, and its root-mean-square error in a change, were: density 1% low and 5% (45 cases); Young's modulus 18% low and 21% (29 cases); index 1% high and 3% (34 cases); dielectric constant κ 3% low and 37% (76 cases); Tauc gap 13% low and 23% (31 cases, and 1 with no value). Over amorphous materials of all sorts, they were 1% high and 2% for 50 bond lengths, and 1% high and 13% for 53 coordination numbers. No formation energy or thermal conductivity was compared. Those cases had ε∞ from VASP's finite field at one k-point, so the index and κ with our DFT code's ε∞ haven't been compared with measurements.", "properties": {"density": {"bar": "met", "least_change_taken_as_resolved": "12%"}, "Young's modulus": {"bar": "missed, with an error in a change of 21% (23% among films), against a bar of 11% and 64% for predicting no change", "least_change_taken_as_resolved": "26%"}, "refractive index": {"bar": "missed, with an error in a change of 4.1% among films, against a bar of 3.5% and 19% for predicting no change", "least_change_taken_as_resolved": "7%"}, "dielectric constant κ": {"bar": "missed, with an error in a change of 37% (45% among films), against a bar of 15% and 90% for predicting no change", "least_change_taken_as_resolved": "57%"}, "mean bond length": {"bar": "missed, with an error in a change of 2.7% among films, against a bar of 2% and 22% for predicting no change", "least_change_taken_as_resolved": "4%"}, "mean coordination number": {"bar": "missed, with an error in a change of 13% (15% among films), against a bar of 10% and 69% for predicting no change", "least_change_taken_as_resolved": "17%"}}}, "atoms_in_the_cell": {"In": 8, "O": 66, "Sn": 27}, "density_g_per_cm3": 6.386, "youngs_modulus_gpa": 120.403, "mean_coordination": 5.886, "mean_bond_length_angstrom": 2.096, "formation_energy_ev_per_atom": -1.721, "static_dielectric_constant": 13.03, "refractive_index": 2.126, "bulk_modulus_gpa": 111.814, "shear_modulus_gpa": 45.589, "electronic_dielectric_constant": 4.248, "hse06_gap_between_levels_at_gamma_ev": 2.115, "failures": [], "structure_from_the_learned_potential": {"cubic_cell_side_angstrom": 11.064, "positions_angstrom": {"In": [[1.963, 9.454, 6.014], [8.056, 11.059, 8.001], [2.642, 0.821, 3.656], [0.675, 3.612, 3.483], [10.573, 4.686, 6.691], [2.632, 1.864, 0.543], [3.538, 6.65, 6.993], [5.324, 9.347, 8.326]], "O": [[10.574, 7.135, 2.515], [0.063, 5.224, 4.778], [3.42, 1.068, 9.669], [5.843, 8.385, 10.204], [1.808, 5.319, 2.75], [3.884, 10.239, 6.935], [9.49, 0.03, 6.388], [3.806, 8.822, 1.357], [10.598, 9.651, 1.073], [9.763, 0.062, 9.423], [9.516, 1.468, 0.854], [6.077, 0.215, 8.705], [5.814, 3.095, 10.054], [5.579, 8.732, 4.315], [1.312, 10.495, 2.699], [10.101, 7.3, 10.054], [1.616, 4.606, 7.173], [4.144, 1.522, 1.922], [7.665, 6.073, 9.697], [4.146, 4.948, 6.026], [5.444, 7.621, 7.099], [1.999, 1.987, 7.373], [8.944, 3.731, 10.629], [8.25, 8.328, 4.158], [3.624, 6.323, 9.215], [8.474, 4.264, 3.473], [7.434, 1.345, 3.528], [0.988, 10.625, 7.695], [6.808, 5.864, 5.119], [8.619, 7.884, 6.528], [10.784, 4.249, 1.558], [3.337, 9.86, 4.3], [3.514, 3.541, 8.693], [1.097, 0.254, 5.151], [2.968, 4.051, 0.251], [8.763, 5.016, 7.683], [0.868, 2.287, 10.39], [7.565, 2.947, 6.211], [1.308, 1.931, 2.222], [5.252, 6.06, 0.236], [8.158, 2.043, 8.807], [1.929, 7.188, 0.118], [1.867, 10.916, 0.186], [6.789, 3.593, 1.682], [10.403, 2.753, 5.634], [4.943, 6.397, 2.88], [0.789, 9.084, 9.856], [2.744, 7.304, 5.054], [9.613, 10.257, 3.378], [8.228, 8.793, 0.616], [6.761, 9.959, 6.367], [10.798, 6.638, 7.613], [2.352, 2.81, 4.521], [0.886, 5.166, 9.866], [4.727, 1.069, 4.387], [10.005, 2.203, 3.186], [4.848, 2.403, 6.729], [3.565, 9.227, 9.516], [7.706, 6.571, 1.917], [10.7, 2.708, 8.186], [0.231, 8.442, 5.202], [5.621, 3.766, 4.09], [1.979, 7.927, 2.734], [2.099, 7.941, 7.662], [8.371, 8.98, 8.864], [6.02, 4.663, 8.07]], "Sn": [[4.509, 4.677, 10.018], [10.754, 0.514, 2.249], [1.486, 3.436, 8.876], [3.891, 7.983, 3.385], [7.634, 3.996, 9.062], [8.938, 6.987, 8.338], [0.964, 7.14, 9.141], [0.885, 6.842, 3.985], [7.047, 7.169, 0.137], [5.73, 2.143, 2.912], [4.009, 7.699, 10.755], [0.242, 1.198, 6.67], [6.825, 7.821, 5.621], [8.614, 2.542, 4.622], [4.925, 1.854, 8.666], [8.933, 3.4, 1.615], [3.02, 3.323, 6.277], [9.153, 8.428, 2.357], [1.339, 5.241, 0.821], [5.06, 10.458, 5.322], [2.138, 10.568, 9.289], [9.798, 9.317, 10.295], [9.894, 1.986, 9.966], [1.641, 9.179, 1.217], [6.022, 4.179, 6.103], [9.572, 9.399, 5.282], [6.592, 5.295, 3.088]]}}, "structure_relaxed_by_dft": {"cubic_cell_side_angstrom": 11.044, "positions_angstrom": {"In": [[1.958, 9.437, 6.0], [8.039, 0.002, 7.977], [2.637, 0.825, 3.648], [0.671, 3.602, 3.481], [10.55, 4.682, 6.677], [2.626, 1.857, 0.536], [3.533, 6.634, 6.983], [5.31, 9.331, 8.331]], "O": [[10.57, 7.113, 2.5], [0.055, 5.218, 4.765], [3.419, 1.051, 9.654], [5.828, 8.373, 10.2], [1.818, 5.301, 2.745], [3.888, 10.238, 6.934], [9.465, 0.052, 6.356], [3.812, 8.816, 1.367], [10.584, 9.616, 1.068], [9.745, 0.062, 9.405], [9.5, 1.461, 0.847], [6.072, 0.209, 8.702], [5.81, 3.085, 10.048], [5.577, 8.741, 4.31], [1.307, 10.468, 2.707], [10.07, 7.274, 10.044], [1.621, 4.608, 7.154], [4.134, 1.519, 1.915], [7.632, 6.062, 9.68], [4.143, 4.937, 6.015], [5.441, 7.617, 7.088], [1.991, 1.98, 7.364], [8.931, 3.735, 10.609], [8.229, 8.293, 4.131], [3.613, 6.316, 9.204], [8.461, 4.237, 3.483], [7.412, 1.316, 3.527], [0.971, 10.611, 7.667], [6.81, 5.85, 5.119], [8.605, 7.884, 6.516], [10.759, 4.24, 1.549], [3.334, 9.855, 4.301], [3.505, 3.529, 8.684], [1.088, 0.256, 5.129], [2.958, 4.05, 0.253], [8.729, 5.011, 7.653], [0.869, 2.266, 10.361], [7.542, 2.917, 6.206], [1.305, 1.93, 2.208], [5.237, 6.039, 0.256], [8.139, 2.04, 8.786], [1.914, 7.189, 0.122], [1.847, 10.887, 0.185], [6.78, 3.564, 1.675], [10.393, 2.755, 5.618], [4.981, 6.423, 2.882], [0.76, 9.067, 9.796], [2.749, 7.284, 5.044], [9.586, 10.238, 3.364], [8.199, 8.781, 0.622], [6.78, 9.971, 6.335], [10.771, 6.63, 7.597], [2.34, 2.802, 4.519], [0.885, 5.159, 9.846], [4.717, 1.091, 4.388], [9.985, 2.179, 3.185], [4.844, 2.389, 6.72], [3.546, 9.207, 9.507], [7.725, 6.519, 1.899], [10.672, 2.722, 8.168], [0.224, 8.434, 5.179], [5.612, 3.757, 4.079], [1.984, 7.904, 2.728], [2.089, 7.928, 7.633], [8.341, 8.965, 8.849], [5.998, 4.653, 8.058]], "Sn": [[4.502, 4.669, 10.0], [10.737, 0.509, 2.24], [1.479, 3.437, 8.857], [3.891, 7.985, 3.387], [7.62, 3.992, 9.045], [8.911, 6.976, 8.323], [0.958, 7.128, 9.116], [0.892, 6.827, 3.983], [7.028, 7.15, 0.147], [5.722, 2.133, 2.9], [3.996, 7.683, 10.75], [0.238, 1.201, 6.647], [6.814, 7.809, 5.601], [8.6, 2.506, 4.626], [4.922, 1.844, 8.657], [8.915, 3.392, 1.612], [3.021, 3.313, 6.267], [9.143, 8.399, 2.345], [1.332, 5.238, 0.823], [5.06, 10.461, 5.322], [2.121, 10.546, 9.265], [9.775, 9.296, 10.272], [9.875, 1.985, 9.945], [1.64, 9.162, 1.227], [6.015, 4.169, 6.093], [9.543, 9.388, 5.261], [6.598, 5.278, 3.089]]}}, "run_times": ["melt and quench on the learned potential PET-MAD-S 1.6 (101 atoms): 3,226 s on 16 vCPUs (AMD EPYC).", "r²SCAN response to a field in our DFT code, 4 runs (101 atoms): 29 to 35 s each on one H100."]}